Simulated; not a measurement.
{"formula": "K3NaAg2P2", "space_group": "Pm", "property": "effective masses", "method": {"name": "r²SCAN+rVV10 without spin–orbit coupling or phonons, as the bare bands' conductivity masses, averaged over each edge's carriers at 300 K", "program": "The DFT code and BoltzTraP2 26.3.1", "known_error": "In our tests against HSE06 with spin–orbit coupling, r²SCAN's mean masses were 8% off for the electrons of 12 semiconductors and 13% off for the holes of nine, which were mostly too light."}, "notes": ["A carrier's mass is the harmonic mean over directions.", "The distance to the next band is the least at one k-point, among the states within 0.1 eV of the edge.", "Coordinates of k are in the reciprocal axes of the conventional cell.", "The remaining notes are on the crystal's structure and ground state.", "The gap in r²SCAN+rVV10 is typically 20 to 30% too narrow, by our tests."], "values": {"electron_mass_mₑ": 0.35, "electron_masses_by_direction_mₑ": {"along b": 0.17, "at 8° from [10−1]": 0.67, "at 9° from [101]": 0.79}, "electron_density_of_states_mass_mₑ": 0.43, "effective_density_of_conduction_states_at_300_K_per_cm3": 7e+18, "conduction_bottom_at": "Γ", "distance_to_the_next_conduction_band_eV": 0.38, "hole_mass_mₑ": 2.1, "hole_masses_by_direction_mₑ": {"at 5° from c": 1.7, "along b": 1.8, "at 5° from the normal to the bc plane": 3.8}, "hole_density_of_states_mass_mₑ": 2.0, "effective_density_of_valence_states_at_300_K_per_cm3": 7.2e+19, "valence_top_at": "zone-boundary point k = (0.5, 0, −0.5)", "distance_to_the_next_valence_band_eV": 0.15}, "structure": {"cell": {"a": 6.013, "b": 5.771, "c": 6.166, "beta": 102.46}, "sites": [["K", "1a", 0, 0, 0], ["K", "1a", 0.3503, 0, 0.6671], ["K", "1b", 0.0781, 0.5, 0.3795], ["Na", "1b", 0.7116, 0.5, 0.7045], ["Ag", "2c", 0.544, 0.2498, 0.1976], ["P", "1a", 0.7968, 0, 0.461], ["P", "1b", 0.3053, 0.5, 0.9238]], "relaxed_in": "r²SCAN+rVV10", "starting_structure": "a calculated one from the Open Quantum Materials Database"}, "ground_state": {"method": "r²SCAN+rVV10", "program": "dft", "energy_above_hull_meV_per_atom": 19, "magnetic_order": "none"}, "run_times": {"this_property": ["r²SCAN+rVV10 single point with band energies, 2 runs (8 atoms, 40 k-points): 18 s (bands at 75 k-points) and 19 s (bands at 28 k-points) on 4 vCPUs (Intel Xeon).", "r²SCAN+rVV10 single point with band energies, 4 runs (8 atoms, 40 k-points): from 11 s (bands at 296 k-points) to 23 s (bands at 320 k-points) on 16 vCPUs (Intel Xeon), summing to 62 s.", "BoltzTraP2, band interpolation and Boltzmann transport (8 atoms, 5 bands, 614 irreducible k-points): 28 s on 4 vCPUs (Intel Xeon).", "Together these used 21 vCPU-minutes."]}}